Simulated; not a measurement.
{"formula": "MoIr5Al4", "space_group": "P4/mmm", "property": "relaxed structure and formation energy", "method": {"name": "r²SCAN", "program": "our DFT code", "known_error": "On alloys and other crystals with few anions or none in our tests, it missed measured formation enthalpies by 0.05 eV per atom and volumes by 1.5% on average. Its competing phases and elements may have used any of our builds. Put on one zero, their energies agreed within 0.13 meV per atom in nine of ten, but about one magnetic run in fifty ended in another state."}, "notes": ["A learned potential took the relaxation's first steps, and DFT finished it. No distortion of lower symmetry was looked for, except any that an order of spins or orbitals brings, so the crystal may be unstable against one.", "The values with spin–orbit coupling rest on a further run, with no atom moved. All the others leave it out. In our tests on six compounds, our DFT code and VASP differed by 0.01 eV per atom on average in the coupling's effect on the formation energy.", "The hull is built from a list of measured and predicted phases of these elements, in the same method. Most of those were relaxed by a learned potential and then loosely by DFT, which in a few left the potential's cell as it was.", "In our tests the cohesive energies of 22 transition metals missed by 0.4 eV per atom on average, and a compound carries its elements' errors in proportion.", "The states at the Fermi level are averaged over about 0.1 eV.", "A label such as Ir1 counts that element's sites, in the structure's order.", "The formation energy is relative to bcc Mo, fcc Ir and fcc Al.", "Our list of phases has no other structure of this formula, so none was compared."], "values": {"formation_energy_eV_per_atom": -0.876, "energy_above_hull_meV_per_atom": 22, "cohesive_energy_eV_per_atom": 6.44, "band_gap_eV": 0.0, "states_at_fermi_level_per_eV_per_atom": 0.18, "unenhanced_sommerfeld_coefficient_mJ_per_K2_per_mol_of_atoms": 0.43, "density_g_per_cm3": 14.15, "volume_Å3_per_atom": 13.67, "magnetic_order": "none", "list_of_orders": [{"order": "spins opposed in all of the Mo–Mo pairs at 2.92 Å and all at 16.00 Å (0.4 μB on Mo)", "energy_meV_per_magnetic_atom": -6.5}, {"order": "spins opposed in all of the Mo–Mo pairs at 2.92 Å and none at 16.00 Å (0.4 μB on Mo)", "energy_meV_per_magnetic_atom": -6.5}, {"order": "spins opposed in half of the Mo–Mo pairs at 2.92 Å and all at 16.00 Å (0.3 μB on Mo)", "energy_meV_per_magnetic_atom": -2.4}, {"order": "spins opposed in half of the Mo–Mo pairs at 2.92 Å and none at 16.00 Å (0.3 μB on Mo)", "energy_meV_per_magnetic_atom": -2.4}, {"order": "no moments", "energy_meV_per_magnetic_atom": 0}], "formation_energy_with_spin_orbit_eV_per_atom": -0.852, "band_gap_with_spin_orbit_eV": 0.0, "states_at_fermi_level_with_spin_orbit_per_eV_per_atom": 0.17, "dimensions_of_bonding": 3, "is_polar": false, "nearest_neighbours_Å": {"Ir–Al": 2.56, "Mo–Ir": 2.78}, "neighbours": {"Mo": "8 Ir at 2.78 Å and 4 Mo at 2.92 Å [cuboctahedron]", "Ir1": "8 Al at 2.57 Å and 6 Ir (4 at 2.92 and 2 at 3.04 Å)", "Ir2": "4 Al at 2.57 Å, 4 Mo at 2.78 Å and 5 Ir (4 at 2.92 and 1 at 3.09 Å)", "Ir3": "8 Al (4 at 2.56 and 4 at 2.59 Å) and 6 Ir (4 at 2.92, 1 at 3.04 and 1 at 3.09 Å)", "Al1": "8 Ir (4 at 2.57 and 4 at 2.59 Å) and 4 Al at 2.92 Å", "Al2": "8 Ir (4 at 2.56 and 4 at 2.57 Å) and 4 Al at 2.92 Å"}, "shortest_distances_of_other_pairs_Å": {"Mo–Al": 3.39}, "lowest_mixture_of_other_formulas": [{"formula": "IrAl", "space_group": "Pm-3m", "share_of_atoms": 0.8, "formation_energy_eV_per_atom": -1.037, "structure_is_from": "the Materials Project"}, {"formula": "MoIr", "space_group": "Pmma", "share_of_atoms": 0.2, "formation_energy_eV_per_atom": -0.34, "structure_is_from": "the Materials Project"}], "energy_above_that_mixture_meV_per_atom": 22}, "structure": {"cell": {"a": 2.924, "c": 15.985}, "sites": [["Mo", "1a", 0, 0, 0], ["Ir", "1d", 0.5, 0.5, 0.5], ["Ir", "2h", 0.5, 0.5, 0.1164], ["Ir", "2h", 0.5, 0.5, 0.3098], ["Al", "2g", 0, 0, 0.2119], ["Al", "2g", 0, 0, 0.4041]], "relaxed_in": "r²SCAN", "before_relaxation": {"source": "a calculated one from the Alexandria database", "space_group": "P4/mmm", "cell": {"a": 2.916, "c": 16.494}, "sites": [["Mo", "1a", 0, 0, 0], ["Ir", "1d", 0.5, 0.5, 0.5], ["Ir", "2h", 0.5, 0.5, 0.1137], ["Ir", "2h", 0.5, 0.5, 0.3059], ["Al", "2g", 0, 0, 0.2097], ["Al", "2g", 0, 0, 0.4031]]}}, "notes_on_the_results": {"notes": ["No state is clearly lower than this one, of those found from eight collinear starts. The list's distances and energies, per Mo, are from rougher runs with fewer k-points, on the structure relaxed from parallel spins. With the two compared states relaxed and with the full k-points, the lowest of them lies 0.1 meV per Mo below this state, which is too little to count."]}, "run_times": {"relaxation_and_ground_state": ["The learned potential PET-MAD, first guess at the structure, which DFT may not use (10 atoms): 11 s on 4 vCPUs (AMD EPYC).", "Our DFT code, r²SCAN single point, 7 runs (10 atoms): from 8 s (288 k-points, light settings) to 18 s (288 k-points, spin-polarised, light settings) on 4 vCPUs (AMD EPYC), summing to 95 s.", "Our DFT code, r²SCAN single point, 7 runs (20 atoms, spin-polarised): from 11 s (144 k-points, light settings) to 27 s (324 k-points) on 16 vCPUs (AMD EPYC), summing to 2.0 min.", "Our DFT code, r²SCAN relaxation, 4 runs: from 8 s (10 atoms, 648 k-points, 4 steps) to 49 s (20 atoms, 324 k-points, spin-polarised, 4 steps) on 16 vCPUs (AMD EPYC), summing to 80 s.", "Our DFT code, r²SCAN single point with band energies (10 atoms, 507 k-points, bands at 169 k-points): 10 s on 16 vCPUs (AMD EPYC).", "Our DFT code, r²SCAN single point with density of states (10 atoms, 162 k-points, 1,296-point k-mesh for the density of states): 21 s on 4 vCPUs (AMD EPYC).", "Our DFT code, r²SCAN+SOC single point with density of states (10 atoms, 162 k-points, 1,296-point k-mesh for the density of states): 22 s on 16 vCPUs (AMD EPYC).", "Together these used 70 vCPU-minutes."]}}